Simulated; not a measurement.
{"step": "Co(EtCp)2* → Co(cyclo[C(CHCH3)CHCHCHCH])(EtCp)* + H*", "covered_by": "CH3CH(CH2)CH3*, 3 in the cell, or 1.9 a nm²", "abbreviations": {"CH3CH(CH2)CH3": "isobutyl, C4H9", "EtCp": "ethylcyclopentadienyl, C7H9"}, "face": "CoAl(110)", "about": "Part of a network of reactions for the thermal atomic layer deposition of CoAl on itself. The slab was cut from the crystal at rev-vdW-DF2's lattice (a = 2.839 Å), and is 6.2 Å thick, with its lowest 50% of atoms held and Al and Co outermost. It's the face that NiAl and RhAl have lowest in rev-vdW-DF2, and its surface energy is 5% above that of CoAl's own lowest, (210), at the middle of the film's range of chemical potentials. In rev-vdW-DF2's tests of this slab with Cl, CO and an adatom, a finer k-mesh than the energies' moved an energy of adsorption by up to 0.02 eV (0.8%), a wider cell (where the site was the same) by 0.006 eV (0.3%), and more held layers by 0.04 eV (1.9%), where the percentages are of those energies' mean size. The clean slab has no moment in rev-vdW-DF2, but r²SCAN+rVV10 has a magnetic state that is 41 meV an atom lower, which isn't used.", "method": "Plane-wave PAW DFT in our DFT code. rev-vdW-DF2 made the structures and vibrations, from starts that learned potentials proposed, and r²SCAN+rVV10, optB88-vdW and RPBE are single points on those structures. optB88-vdW is close kin to rev-vdW-DF2, so their agreement shows little. RPBE has no dispersion, so it binds large fragments too weakly, to the slab and to each other. A star marks what is adsorbed. Energies are electronic, with no zero-point energy unless they say so. PET-MAD ran with D3 dispersion. The slab is Al56Co56, with its lowest 56 atoms held, in a cell of 1.60 nm² by 27.5 Å, with a dipole correction. Its k-mesh is 2×2 shifted for structures and 2×2 shifted for energies, which are extrapolated from a Gaussian smearing of 0.2 eV. Each energy had a search for lower electronic states. rev-vdW-DF2's also tested for a magnet, and the other methods have spin only where it found one. In a bond or a structure the slab's atoms are marked (s) and the layer's (l), and z is from the slab's highest atom under the layer alone. Atoms count as bonded within 1.22 times the sum of their covalent radii plus 0.1 Å, and hollows of different stacking aren't told apart. Wavenumbers are with the slab held still, so by the reduced mass the stretch of a bond to one of its atoms is too low, by up to about half where that atom is much the lighter. The layer is held still too, so the stretch of a heavy atom's bond to one of its light atoms can be several times too low. The layer's copies are spectators, and whatever the equation names is added to them. Every structure has that same count, which stay whole on the slab but are arranged anew, and its energy is taken against the layer alone, as its own search arranged it, which needn't be the lowest way. What is added can squeeze the spectators into the rest of a small cell, which can cost more than on a wide face at this coverage. Only a metal atom that is added, bare or in a complex, may bond to spectators, and not if one of its ligands is their like. Any other bond to one counts as another species, and so as another step. Whether such a layer would form, or last at a process's temperature, isn't tested here. Each reactant and product is at its lowest found, in a cell of its own with the whole layer. But Co(EtCp)2* was sought by landing the free molecule, so a lower form may lie behind a barrier. A path may pass through such a form, and the values still count from the given one.", "the_layer_alone_in_rev-vdW-DF2": {"copies_by_their_bonds": {"C to 1 Al and 2 Co": 3}}, "search": "The learned potential PET-MAD began 18 scans and 40 guesses with the bonds half made, tried tops in 112 further arrangements of the spectators, and refined the lowest. DFT tried 3 of its lowest paths, and a lower one may exist. Moves between sites, of the spectators too, are taken to be faster than the step.", "known_errors": ["Against 15 barriers of small molecules on Ru, Rh, Ir and NiAl, derived from measurements (three are those of functionals that match molecular beams, one of them RPBE), the mean absolute error was 0.41 eV (46% of the mean size) in rev-vdW-DF2, 0.50 (55%) in r²SCAN+rVV10, 0.35 (39%) in optB88-vdW and 0.16 (18%) in RPBE. On average rev-vdW-DF2 put the 7 from the gas 0.56 eV (77%) too low, the 5 splittings on the surface 0.29 eV (31%) too low and the 3 recombinations 0.28 eV (22%) too high. In rev-vdW-DF2, 29 differences between them of over 0.2 eV (0.87 on average) were 58% off, and 86% had the right sign. So rev-vdW-DF2 missed our pass mark (0.2 eV and 25%, with differences under 50% off and 85% right in sign). RPBE met it. Trends between faces are barely tested. No measured case had a halogen, a precursor or a large ligand, or was on Mo or a silicide.", "In all 26 whole reactions that were checked against tabulated enthalpies (of metal halides, carbonyls and RuO₄), all four methods put the way from the gaseous precursor to the film too far uphill, by a mean 1.6 to 1.9 eV a molecule (47% to 57% of the mean size). Their spread doesn't show this error, and how it's shared among the steps is unknown.", "That check is of clean faces. Among spectators only two values were checked, water's binding among O on Ru and CO's barrier to burning among O on Rh (with 0.44 of a layer, against the measured 0.5), and the mean absolute error was 0.18 eV (20% of the mean size) in rev-vdW-DF2, 0.33 (37%) in r²SCAN+rVV10, 0.18 (21%) in optB88-vdW and 0.27 (30%) in RPBE. These are too few for a pass.", "A lower arrangement may exist. A fragment that is no step's reactant has seldom had such a start.", "Of 161 random states and tops on covered faces, a search twice as long from another seed found one lower by over 0.1 eV for 29 (18%), by 1.12 eV at most, and only a higher one for 25. It found one for 1 of the 2 that had none.", "In 14 random cases with no spin in the narrower cells, VASP's r²SCAN+rVV10 gave the saddles' heights over their two ends within 0.008 eV of this program's on average (1.0% of their mean size), and 0.04 eV at worst."], "outcome": "The top is a saddle that was converged on DFT's forces, with a negative curvature along its mode. DFT relaxations from its two sides gave the structures before and after it. Those could stop at 0.05 eV/Å, so either may be a shelf and no true minimum.", "top_above_the_reactants_eV": {"covered": {"rev-vdW-DF2": 0.76, "r²SCAN+rVV10": 0.71, "optB88-vdW": 0.88, "RPBE": 1.14, "range": "0.43 eV, 49% of their mean size (0.17 eV without RPBE)"}, "clean": {"rev-vdW-DF2": 0.62, "r²SCAN+rVV10": 0.66, "optB88-vdW": 0.67, "RPBE": 0.77}}, "top_above_the_free_molecule_eV": {"covered": {"rev-vdW-DF2": -0.78, "r²SCAN+rVV10": -0.72, "optB88-vdW": -0.73, "RPBE": 1.66, "range": "2.44 eV, 251% of their mean size (0.06 eV without RPBE)", "signs": "differ, but only by RPBE's"}, "clean": {"rev-vdW-DF2": -1.11, "r²SCAN+rVV10": -1.14, "optB88-vdW": -0.98, "RPBE": 0.89}}, "rise_of_the_top_from_the_clean_face_eV": {"rev-vdW-DF2": 0.33, "r²SCAN+rVV10": 0.41, "optB88-vdW": 0.24, "RPBE": 0.77, "range": "0.53 eV, 121% of their mean size (0.17 eV without RPBE)", "signs": "agree"}, "rates": {"about": "By transition-state theory, at kT/h over the highest in free energy of the top and the two sides, with no tunnelling, diffusion or count of equivalent paths. Where two fragments meet, a constant is per site, and is to be multiplied by both coverages. The adsorbate's atoms vibrate harmonically on a rigid slab, with imaginary modes and those under 50 cm⁻¹ raised to that, which understates the entropy of what is loosely bound. They leave out the layer's own vibrations and the entropy of its arrangements. The products apart have no energy here, so no rise to them is counted.", "°C": [200, 300, 400], "forward": {"rev-vdW-DF2_zero_point_change_to_the_top_eV": -0.15, "rev-vdW-DF2_prefactor_over_the_top_at_300_°C_per_s": "6.9e+12", "log10_rate_constant_per_s": {"rev-vdW-DF2": [6.1, 7.4, 8.3], "r²SCAN+rVV10": [6.7, 7.8, 8.7], "optB88-vdW": [4.9, 6.4, 7.4], "RPBE": [2.1, 4.1, 5.4], "range": [4.6, 3.7, 3.3], "range_without_RPBE": [1.8, 1.4, 1.3]}}, "from_the_gas": {"about": "Of an ideal gas that is trapped at every collision, and then either leaves or takes this step, on 15 sites a nm². It assumes a free way to where the path begins, which may be a ready hole in the layer, so the real chance may be orders of magnitude lower.", "collisions_per_site_and_s_at_10_Pa": [5200.0, 4700.0, 4300.0], "log10_chance_per_collision_if_the_way_in_is_free": {"rev-vdW-DF2": [0.0, 0.0, -0.2], "r²SCAN+rVV10": [0.0, -0.1, -0.5], "optB88-vdW": [0.0, -0.1, -0.4], "RPBE": [-23.3, -20.3, -18.1], "range": [23.3, 20.3, 17.9], "range_without_RPBE": [0.0, 0.1, 0.3]}}}, "in_rev-vdW-DF2": {"apart": {"Co(EtCp)2*": "C to 1 Co; C to 1 Al and 2 Co; H to 1 Co"}, "along_the_path": {"before": {"eV_against_the_top_on_the_structures_mesh": -0.75, "parting_C6–H8_Å": 1.12, "bonded": "C to 1 Co (×2); C to 1 Al and 2 Co"}, "top": {"eV_against_the_top_on_the_structures_mesh": 0.0, "parting_C6–H8_Å": 1.55, "bonded": "H to 1 Co; C to 1 Co (×3)"}, "after": {"eV_against_the_top_on_the_structures_mesh": -0.63, "parting_C6–H8_Å": 2.65, "bonded": "C to 1 Co (×4); H to 1 Al and 2 Co; C to 1 Al"}}, "at_the_top": {"bonds_to_the_slab_Å": {"H8–Co(s)": [1.57], "C10–Co(s)": [2.15], "C12–Co(s)": [2.14], "C14–Co(s)": [2.35]}, "own_bonds_Å": {"C2–C6": 1.53, "Co1–C9": 2.06, "C6–C9": 1.47, "Co1–C10": 2.22, "C9–C10": 1.48, "Co1–C12": 2.21, "C10–C12": 1.48, "Co1–C14": 2.08, "C12–C14": 1.48, "Co1–C16": 1.97, "C9–C16": 1.45, "C14–C16": 1.45, "C18–C22": 1.53, "Co1–C25": 2.08, "C22–C25": 1.5, "Co1–C26": 2.04, "C25–C26": 1.44, "Co1–C28": 2.06, "C26–C28": 1.44, "Co1–C30": 2.09, "C28–C30": 1.43, "Co1–C32": 2.09, "C25–C32": 1.43, "C30–C32": 1.43}, "bader_charge_e": -0.45, "bader_charges_e": {"Co1": 0.68, "C2": 0.03, "C6": -0.08, "C9": -0.15, "C10": -0.22, "C12": -0.21, "C14": -0.19, "C16": -0.2, "C18": 0.03, "C22": 0.07, "C25": -0.08, "C26": -0.12, "C28": -0.11, "C30": -0.11, "C32": -0.11}, "work_function_eV": {"the_layer_alone": 4.07, "with_it": 3.32}, "wavenumbers_cm-1": "972i 45 45 57 76 80 82 101 105 150 180 195 207 221 229 235 243 271 296 309 334 361 375 388 416 445 492 528 554 565 590 643 645 671 743 761 788 797 805 811 835 844 853 871 875 883 895 939 955 968 973 1009 1013 1020 1034 1036 1045 1050 1057 1158 1182 1198 1213 1240 1253 1255 1296 1303 1321 1337 1350 1356 1366 1385 1386 1429 1430 1433 1444 1449 1461 1721 2912 2922 2942 2965 2975 3005 3012 3014 3026 3044 3104 3113 3115 3116 3121 3134 3146", "to_the_nearest_spectators_Å": ["H24–H(l) 2.31", "H11–H(l) 2.37", "H5–H(l) 2.87"], "structure_Å": "Co1 0.00 0.00 3.86; C2 -3.53 0.90 3.20; H3 -3.25 1.06 4.26; H4 -4.48 1.41 3.01; H5 -3.71 -0.18 3.06; C6 -2.43 1.42 2.28; H7 -2.27 2.50 2.42; H8 -3.32 1.00 1.09; C9 -1.16 0.68 2.30; C10 -0.98 -0.76 2.01; H11 -1.70 -1.50 2.36; C12 0.47 -1.03 1.96; H13 0.92 -1.96 2.31; C14 1.16 0.26 2.15; H15 2.23 0.38 2.37; C16 0.15 1.28 2.36; H17 0.33 2.35 2.46; C18 1.87 3.00 4.84; H19 2.10 2.73 3.80; H20 2.58 3.78 5.15; H21 0.86 3.44 4.87; C22 1.98 1.77 5.76; H23 1.92 2.11 6.81; H24 2.97 1.32 5.65; C25 0.94 0.70 5.57; C26 -0.49 0.86 5.64; H27 -1.02 1.80 5.74; C28 -1.09 -0.44 5.55; H29 -2.16 -0.66 5.56; C30 -0.05 -1.40 5.40; H31 -0.17 -2.47 5.26; C32 1.20 -0.69 5.42; H33 2.18 -1.14 5.30; Co(s) -2.75 1.93 -0.03; Co(s) -0.38 -1.26 0.01; Co(s) 1.86 0.33 -0.09; H(l) 4.34 1.45 3.79; H(l) -3.36 -3.10 1.80; H(l) -5.79 -2.15 2.84"}}, "notes": ["In RPBE the reactant lies above the free molecule at this structure, so barriers and rates from that state mean little there."], "doubts": ["The barrier to getting through the layer from the gas has no estimate here, and may be what limits this step.", "Some of these results are doubtful; see the notes after them."], "notes_on_the_results": {"doubts": ["Co(EtCp)2* has a moment, but r²SCAN+rVV10 would make the whole slab a magnet. So that method ran without spin, and its energy includes rev-vdW-DF2's change with spin, of -0.00 eV.", "Co(EtCp)2* had the program's warning on its electronic state: unconfirmed state.", "The top had the program's warning on its electronic state: unconfirmed state."]}, "run_times": ["a search for a fragment's layers with the learned potential PET-MAD (255 atoms): 10,666 s on 16 vCPUs (AMD EPYC).", "anneals by molecular dynamics, and relaxations with a learned potential, and not DFT (151 atoms): 133 s on one shared H100.", "relaxations with a learned potential, and not DFT (151 atoms): 3 s on one shared H100.", "rev-vdW-DF2 relaxation of a slab in our DFT code, 4 runs (151 atoms): 169 to 485 s each on 16 vCPUs (AMD EPYC).", "rev-vdW-DF2 single point on a slab in our DFT code, with a search for lower electronic states, 4 runs (151 to 184 atoms): 68 to 2,728 s each on 16 vCPUs (AMD EPYC).", "a search for a fragment's poses with the learned potential PET-MAD (145 atoms): 1,789 s on 16 vCPUs (AMD EPYC).", "a search for a step's saddles with the learned potential PET-MAD, 2 runs (145 to 184 atoms): 2,398 to 2,861 s each on 16 vCPUs (AMD EPYC).", "a search for a fragment's poses among spectators with the learned potential PET-MAD (184 atoms): 790 s on 16 vCPUs (AMD EPYC).", "rev-vdW-DF2 search for a saddle and its ends in our DFT code, with the learned potential PET-MAD choosing the steps (184 atoms): 5,862 s on 16 vCPUs (AMD EPYC).", "r²SCAN+rVV10 single point on a slab in our DFT code, with a search for lower electronic states, 2 runs (151 to 184 atoms): 214 to 289 s each on 16 vCPUs (AMD EPYC).", "optB88-vdW single point on a slab in our DFT code, with a search for lower electronic states, 2 runs (151 to 184 atoms): 69 to 89 s each on 16 vCPUs (AMD EPYC).", "RPBE single point on a slab in our DFT code, with a search for lower electronic states, 2 runs (151 to 184 atoms): 44 to 49 s each on 16 vCPUs (AMD EPYC).", "rev-vdW-DF2 force constants of an adsorbate by finite differences in our DFT code, 6 runs (184 atoms): 1,663 to 10,434 s each on 16 vCPUs (AMD EPYC, Intel Xeon)."]}